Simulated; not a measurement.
{"formula": "Ag3In2Ga5", "space_group": "C2/c", "property": "Bader charges", "method": {"name": "r²SCAN, with Bader's analysis of the density", "program": "our DFT code", "known_error": "In our tests on over 100 crystals, our DFT code's and VASP's mean charges of an element differed by 0.01 e in the median, and by about 0.3 e at most, in perchlorates, where our DFT code's match a calculation with all the electrons."}, "notes": ["Sites are numbered by element in the order of the structure's list, and are given only where an element's atoms differ by 0.05 e or more.", "A Bader charge is not an oxidation state: in a salt it's usually smaller, and in an alloy it also counts how the atoms share the space.", "Our own script averages the atoms' charges, and gives any maximum of the density on a bond between two like atoms of a non-metal or metalloid to those atoms.", "Electrons between the atoms, as in an electride, count as an atom's unless the density has a maximum there."], "caution": "The crystal's structure or ground state is in some doubt; see the notes after the results.", "values": {"mean_charges_e": {"Ag": -0.33, "In": 0.37, "Ga": 0.05}, "charges_of_unlike_sites_e": {"Ag1": -0.25, "Ag2": -0.36, "Ga1": 0.17, "Ga2": -0.06, "Ga3": 0.09}, "mean_basin_volumes_Å3": {"Ag": 20.2, "In": 23.1, "Ga": 17.9}}, "structure": {"cell": {"a": 11.994, "b": 12.309, "c": 5.798, "beta": 113.65}, "sites": [["Ag", "4e", 0, 0.016, 0.25], ["Ag", "8f", 0.1074, 0.3503, 0.6694], ["In", "8f", 0.1258, 0.2289, 0.1392], ["Ga", "4e", 0, 0.4678, 0.25], ["Ga", "8f", 0.1393, 0.1415, 0.6502], ["Ga", "8f", 0.2411, 0.496, 0.5093]], "relaxed_in": "r²SCAN", "starting_structure": "a calculated one from the Alexandria database"}, "ground_state": {"method": "r²SCAN", "program": "our DFT code", "energy_above_hull_meV_per_atom": 89, "magnetic_order": "none"}, "notes_on_the_results": {"notes": ["The remaining notes are on the crystal's structure and ground state.", "The crystal's relaxation moved far from the starting structure."]}, "run_times": {"this_property": ["Our DFT code, r²SCAN single point with Bader charges (20 atoms, 256 k-points): 72 s on 16 vCPUs (Intel Xeon)."]}}